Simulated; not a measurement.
{"formula": "NaAu(SO4)2", "space_group": "P2_1/c", "property": "Seebeck coefficient against doping and temperature", "of": {"carriers": "holes"}, "method": {"name": "Boltzmann equation at a constant relaxation time, on HSE06's bands with spin–orbit coupling, as our own script fitted them to its levels and r²SCAN's", "program": "The DFT code and BoltzTraP2 26.3.1", "known_error": "In our only tests with gaps over 1 eV in r²SCAN, on three oxides and TiCoSb, whose gaps reach 2.2 eV, it fell short of all 14 measured coefficients, typically by a third. Our checks add no k-points between the lines that a note describes, so a value can occasionally be off by several times what they show, above all where many bands cross near an edge, as in a supercell."}, "notes": ["Each mass is that of one parabolic band with as many holes and the same conductivity or Seebeck coefficient.", "The values without an axis are for grains of all orientations side by side. In so low a symmetry the axes are the conductivity's principal ones, which are found anew at each doping and temperature.", "While one sign of carrier conducts, the coefficient depends on how the relaxation time changes with energy, and not on its length. The second set of values has scattering in proportion to the density of states, which in doped crystals missed measurements by more, nearly always falling short, and sometimes had the wrong sign.", "Doping only moves the Fermi level in the static crystal's bands, which is crude at 10²¹ per cm³. Phonon drag and polarons are left out, and whether the crystal can be so doped or so heated isn't calculated.", "The remaining notes are on the crystal's structure and ground state.", "In our tests on compounds of Rh, Ir, Pd, Pt or Au with oxygen or a halogen, the gap in r²SCAN was typically 30 to 50% narrower than HSE06's, which may itself be too wide."], "caution": "Some of these results are doubtful; see the notes after them.", "structure": {"cell": {"a": 4.715, "b": 8.373, "c": 9.165, "beta": 114.73}, "sites": [["Na", "2a", 0, 0, 0], ["Au", "2c", 0, 0, 0.5], ["S", "4e", 0.3968, 0.2093, 0.3868], ["O", "4e", 0.2337, 0.1097, 0.2497], ["O", "4e", 0.2467, 0.7047, 0.0602], ["O", "4e", 0.3185, 0.1233, 0.8709], ["O", "4e", 0.365, 0.1404, 0.5352]], "relaxed_in": "r²SCAN", "starting_structure": "a measured one from the Crystallography Open Database"}, "values": {"net_doping_per_cm3": [1e+18, 1e+19, 1e+20, 1e+21], "seebeck_coefficient_microvolt_per_K": {"300 K": [736, 538, 343, 163], "600 K": [808, 610, 411, 214], "900 K": [846, 648, 449, 252]}, "seebeck_coefficient_with_scattering_by_density_of_states_microvolt_per_K": {"300 K": [644, 446, 251, 81], "600 K": [757, 558, 361, 173], "900 K": [816, 617, 419, 227]}, "seebeck_coefficient_by_axis_microvolt_per_K": {"best conducting": {"300 K": [721, 523, 327, 143], "600 K": [null, null, 433, 234], "900 K": [855, 656, 458, 259]}, "second": {"300 K": [765, 567, 372, 194], "600 K": [null, null, 387, 188], "900 K": [824, 625, 427, 230]}, "third": {"300 K": [723, 525, 329, 146], "600 K": [816, 618, 420, 228], "900 K": [877, 679, 481, 285]}}, "conductivity_over_relaxation_time_1e18_per_ohm_m_s": {"300 K": [0.0041, 0.041, 0.4, 3.3], "600 K": [0.0024, 0.024, 0.23, 2.1], "900 K": [0.0018, 0.018, 0.18, 1.7]}, "conductivity_over_relaxation_time_by_axis_1e18_per_ohm_m_s": {"best conducting": {"300 K": [0.0063, 0.063, 0.61, 4.8], "600 K": [0.0031, 0.031, 0.31, 2.9], "900 K": [0.0025, 0.025, 0.25, 2.4]}, "second": {"300 K": [0.0043, 0.043, 0.42, 3.8], "600 K": [0.0031, 0.031, 0.3, 2.7], "900 K": [0.0021, 0.021, 0.2, 1.9]}, "third": {"300 K": [0.0017, 0.017, 0.17, 1.3], "600 K": [0.00095, 0.0095, 0.094, 0.85], "900 K": [0.00078, 0.0078, 0.078, 0.74]}}, "fermi_level_below_the_valence_band_top_eV": {"300 K": [-0.16, -0.1, -0.04, 0.03], "600 K": [-0.38, -0.27, -0.15, -0.02], "900 K": [-0.63, -0.45, -0.27, -0.08]}, "conductivity_mass_in_electron_masses": {"300 K": [6.9, 6.9, 7.1, 8.5], "600 K": [12, 12, 12, 13], "900 K": [16, 16, 16, 17]}, "seebeck_mass_in_electron_masses": {"300 K": [6.6, 6.6, 6.7, 6.9], "600 K": [5.7, 5.7, 5.7, 5.4], "900 K": [5.1, 5.1, 5.1, 5.0]}, "highest_power_factor_over_relaxation_time_1e10_W_per_m_K2_s": {"300 K": 8.8, "600 K": 9.8, "900 K": 11}, "doping_at_that_power_factor_per_cm3": {"300 K": 9e+20, "600 K": 1e+21, "900 K": 1e+21}, "seebeck_coefficient_at_that_power_factor_microvolt_per_K": {"300 K": 174, "600 K": 214, "900 K": 252}, "gap_of_these_bands_eV": 3.57}, "ground_state": {"method": "r²SCAN", "program": "dft", "energy_above_hull_meV_per_atom": 0, "magnetic_order": "none"}, "notes_on_the_results": {"notes": ["The holes are so heavy that they may hop rather than move in bands, which the calculation assumes.", "The bands are r²SCAN's, corrected by a fit to HSE06's own levels at 37 k-points. Near the edges the fit misses a point that is left out of it by about 4 meV, on average.", "The bands have a gap of 3.57 eV, against a gap of 2.29 eV in r²SCAN with spin–orbit coupling.", "Within 0.3 eV of their top, the valence bands have maxima at the zone-boundary point k = (0.5, 0, 0) (one valley), at the zone-boundary point k = (0, 0.5, 0.5) (one valley, 0.08 eV lower), at the zone-boundary point k = (0.5, 0, 0) (one valley, 0.14 eV lower), at a point near k = (0.42, 0.35, −0.83) (one valley, 0.23 eV lower) and further off at other points. Here k is in the reciprocal axes of the conventional cell. Valleys with a barrier of under 15 meV between them count as one. Where two bands cross, the interpolation can make the crossing look like a valley.", "The sums count the calculated bands' states within 1.2 eV of the band edges, with BoltzTraP2's limit on the Fermi function's argument (fd._FD_XMAX) set to 60. For the second set, our script finds the mean squared velocity at each energy in bins of 0.005 meV, on up to eight randomly shifted k-meshes.", "BoltzTraP2 interpolated the bands from 270 k-points that symmetry leaves distinct, and misses further points near the edges by about 2 meV. The crystal's lattice planes lie up to 8.4 Å apart, so each k-point near a band edge was put on a line of 16 across the zone, at right angles to those planes. As a check, the sums were repeated with lines of half as many, and with a Fourier series that is smoother from one line to the next, each time with other random shifts. That changes the given tables of Seebeck coefficients and conductivities by 3% or less, with a coefficient's size taken as at least 86 μV/K and at most 500. Any that it changes by over 5%, or doesn't give, is null, as is an axis's coefficient wherever its conductivity is. So is any mass or power factor that rests on one, or itself changes by over 10%, or whose best doping isn't settled.", "The highest power factor is sought among the dopings of 10¹⁷ to 10²¹ per cm³ that give the coefficient the carriers' own sign, and leave the Fermi level within 0.5 eV of the gap. At 600 and 900 K it is still rising at one of those limits."]}, "run_times": {"this_property": ["r²SCAN+SOC single point with band energies, 4 runs (24 atoms, 45 k-points): from 20 s (bands at 7 k-points) to 42 s (bands at 50 k-points) on 16 vCPUs (AMD EPYC), summing to 2.1 min.", "Gaussian-process model of a hybrid's correction to the bands, 3 runs: 1 to 2 s each on 4 vCPUs (Intel Xeon), summing to 4 s.", "HSE06+SOC single point with band energies, 3 runs (24 atoms, 12 k-points, light settings): from 57 s (bands at 9 k-points) to 1.7 min (bands at 12 k-points) on 32 vCPUs (AMD EPYC), summing to 3.8 min.", "r²SCAN+SOC single point with band energies, 3 runs (24 atoms, 45 k-points): from 89 s to 2.6 min (both of those: bands at 70 k-points) on 16 vCPUs (Intel Xeon), summing to 6.0 min.", "BoltzTraP2, band interpolation and Boltzmann transport, 3 runs (24 atoms, 14 bands): from 10 s to 16 s (both of those: 270 irreducible k-points) on 4 vCPUs (AMD EPYC), summing to 37 s.", "BoltzTraP2, band interpolation and search for valleys (24 atoms, 14 bands, 65 irreducible k-points): 3 s on 4 vCPUs (AMD EPYC).", "Together these used 4.2 vCPU-hours."]}}